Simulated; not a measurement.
{"formula": "Ca2MgZn5", "space_group": "Cmcm", "property": "relaxed structure and formation energy", "method": {"name": "r²SCAN", "program": "dft", "known_error": "On alloys and other crystals with few anions or none in our tests, it missed measured formation enthalpies by 0.05 eV per atom and volumes by 1.5% on average. Its competing phases and elements may have used any of our builds. Put on one zero, their energies agreed within 0.13 meV per atom in nine of ten, but about one magnetic run in fifty ended in another state."}, "notes": ["A learned potential took the relaxation's first steps, and DFT finished it. No distortion of lower symmetry was looked for, except any that an order of spins or orbitals brings, so the crystal may be unstable against one.", "The hull is built from a list of measured and predicted phases of these elements, in the same method. Most of those were relaxed by a learned potential and then loosely by DFT, which in a few left the potential's cell as it was.", "The states at the Fermi level are averaged over about 0.1 eV.", "A label such as Ca1 counts that element's sites, in the structure's order.", "The formation energy is relative to fcc Ca, hcp Mg and hcp Zn.", "Our list of phases has no other structure of this formula, so none was compared."], "values": {"formation_energy_eV_per_atom": -0.189, "energy_above_hull_meV_per_atom": 88, "cohesive_energy_eV_per_atom": 1.84, "band_gap_eV": 0.0, "states_at_fermi_level_per_eV_per_atom": 0.48, "unenhanced_sommerfeld_coefficient_mJ_per_K2_per_mol_of_atoms": 1.14, "density_g_per_cm3": 4.31, "volume_Å3_per_atom": 20.77, "magnetic_order": "none", "dimensions_of_bonding": 3, "is_polar": false, "nearest_neighbours_Å": {"Zn–Zn": 2.52, "Mg–Zn": 2.7, "Ca–Zn": 3.05}, "neighbours": {"Ca1": "10 Zn (2 at 3.17, 4 at 3.38 and 4 at 3.65 Å) and 4 Mg at 3.33 Å", "Ca2": "13 Zn at 3.05 to 3.38 Å and 2 Mg at 3.24 Å", "Mg": "3 Zn (1 at 2.70 and 2 at 2.73 Å) and 6 Ca (2 at 3.24 and 4 at 3.33 Å)", "Zn1": "6 Zn (2 at 2.58 and 4 at 2.83 Å), 1 Mg at 2.70 Å and 5 Ca (1 at 3.05 and 4 at 3.65 Å)", "Zn2": "6 Zn at 2.52 to 2.83 Å and 4 Ca (2 at 3.12, 1 at 3.17 and 1 at 3.38 Å)", "Zn3": "4 Zn (2 at 2.52, 1 at 2.58 and 1 at 2.73 Å), 1 Mg at 2.73 Å and 5 Ca (2 at 3.20, 1 at 3.32 and 2 at 3.38 Å)"}, "lowest_mixture_of_other_formulas": [{"formula": "CaZn2", "space_group": "Imma", "share_of_atoms": 0.482, "formation_energy_eV_per_atom": -0.318, "structure_is_from": "the Materials Project"}, {"formula": "CaMgZn5", "space_group": "Pnma", "share_of_atoms": 0.375, "formation_energy_eV_per_atom": -0.263, "structure_is_from": "Alexandria"}, {"formula": "CaMg2Zn", "space_group": "Cmcm", "share_of_atoms": 0.143, "formation_energy_eV_per_atom": -0.175, "structure_is_from": "OQMD"}], "energy_above_that_mixture_meV_per_atom": 88}, "structure": {"cell": {"a": 4.39, "b": 16.286, "c": 9.298}, "sites": [["Ca", "4a", 0, 0, 0], ["Ca", "4c", 0, 0.2046, 0.25], ["Mg", "4c", 0, 0.5581, 0.25], ["Zn", "4c", 0, 0.3921, 0.25], ["Zn", "8f", 0, 0.184, 0.6119], ["Zn", "8f", 0, 0.3423, 0.5136]], "relaxed_in": "r²SCAN", "before_relaxation": {"source": "a calculated one from the Alexandria database", "space_group": "Cmcm", "cell": {"a": 4.464, "b": 16.513, "c": 9.303}, "sites": [["Ca", "4a", 0, 0, 0], ["Ca", "4c", 0, 0.2032, 0.25], ["Mg", "4c", 0, 0.5558, 0.25], ["Zn", "4c", 0, 0.3925, 0.25], ["Zn", "8f", 0, 0.1868, 0.6098], ["Zn", "8f", 0, 0.3446, 0.5162]]}}, "notes_on_the_results": {"notes": ["No lower state came from starting with parallel spins."]}, "run_times": {"relaxation_and_ground_state": ["The learned potential PET-MAD, first guess at the structure, which DFT may not use (16 atoms): 24 s on 4 vCPUs (AMD EPYC).", "r²SCAN single point, 2 runs (16 atoms): 30 s (120 k-points, light settings) and 50 s (48 k-points, spin-polarised) on 4 vCPUs (Intel Xeon).", "r²SCAN single point, 3 runs (16 atoms): from 8 s (120 k-points, spin-polarised, light settings) to 29 s (270 k-points) on 16 vCPUs, summing to 46 s.", "r²SCAN relaxation (16 atoms, 108 k-points, 5 steps): 13 s on 16 vCPUs (Intel Xeon).", "r²SCAN single point with band energies (16 atoms, 144 k-points, bands at 142 k-points): 14 s on 16 vCPUs (AMD EPYC).", "Together these used 26 vCPU-minutes."]}}